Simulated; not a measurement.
{"material": "amorphous SiO₂/largely crystalline HfO₂ with an oxide layer of 50% Eu and 50% Rb", "family": "dipole layers between amorphous silica and largely crystalline hafnia", "design": {"dopant": "Eu", "codopant": "Rb", "share": 50}, "added_cations_1e14_per_cm2": {"Eu": 3.63, "Rb": 3.63}, "method": "Learned potentials made this structure. NEP89 quenched the two films, and PET-MAD relaxed them, and then, with every mass set to 25 u, melted the middle of the stack at 5000 K, held it at 3200 K for 4.5 ps, cooled it to 1400 K in 9 ps and then to 100 K, and relaxed it. r²SCAN in VASP at 420 eV (PAW, Γ point, dipole correction) then relaxed it for up to 12 steps, towards 0.12 eV/Å. Atoms tagged 0 stayed where the potentials put them, and those tagged 2 moved as one body. A threshold shift is the vacuum step of a blank, which is the same stack with a layer of HfO₂, less this stack's. The learned potential is poor for open 4f shells, so it melted Y in place of Eu, and only the DFT relaxation tells the two apart. There Eu is trivalent, with its 4f electrons held in the core, so their levels are left out of the gap. Our DFT code has no PAW file of Eu, Gd or Yb with 4f in the core, so VASP calculated these cells. The undoped ones are our DFT code's.", "check_against_measurements": "This method missed its check: for six elements, differences between mean shifts were 0.32 V off, where 0.25 was allowed and predicting no change gives 0.44. That supports a large change's direction, and not its size. The other quantities are unchecked. No measured shift was compared for Eu. No measured shift was compared for Rb.", "limits": "There is no silicon channel, gate metal or fixed charge, and the layer was put at the interface by hand. The potentials have no explicit long-range electrostatics. PET-MAD's energies favour large dipoles more than r²SCAN's do, so it probably exaggerates differences between layers. The slab's free faces can set its gap. The melt's height is fixed by an assumed volume for each oxide, which the added thickness mostly repeats.", "note": "This is one small glass. Its step scatters from glass to glass by 0.6 to 1.2 V, depending on the layer, so only the mean of many is a prediction. A state's shares are of its weight inside VASP's PAW spheres, and another division would give other shares.", "zero_of_the_shifts": "The blank only adds HfO₂ to HfO₂, which should shift nothing, yet its vacuum step lies 0.26 ± 0.05 V from that of the stack with no layer, for an unknown cause. So the zero of these shifts is unsure by about that much, and those from the blank were mostly more negative than the measured ones.", "threshold_shift_of_all_cells_V": {"mean": -1.35, "standard_error": 0.097, "cells": 124, "mean_from_the_stack_with_no_layer": -1.085}, "r2SCAN": {"vacuum_step_hafnia_less_silica_eV": -0.182, "slab_gap_eV": 3.623, "highest_filled_state_shares": {"O": 0.98, "Si": 0.02, "Hf": 0.0, "Eu": 0.0, "Rb": 0.01}, "lowest_empty_state_shares": {"O": 0.63, "Si": 0.34, "Hf": 0.01, "Eu": 0.01, "Rb": 0.01}, "threshold_shift_V": -1.444, "largest_force_left_eV_per_angstrom": 0.449, "dopants": {"Eu": {"effective_coordination_number": 5.43, "oxygen_bond_angstrom": 2.328, "share_of_its_oxygens_on_Si": 0.41, "share_of_its_oxygens_on_Hf": 0.65}, "Rb": {"effective_coordination_number": 6.64, "oxygen_bond_angstrom": 2.921, "share_of_its_oxygens_on_Si": 0.72, "share_of_its_oxygens_on_Hf": 0.36}}, "Si_O_Si_bridges": 43, "oxygens_on_one_Si": 9, "O_O_bonds": 0}, "structure_from_the_learned_potentials": {"cell_angstrom": [10.5, 10.5, 29.0], "elements": "O Si O O O O O O O O O O O Si Si Si O O Si Si O O O O Si Si O Si Si O Si O Si O O O O Si O Si Si O O O Si O O O O O Si O O O O O O O Si O Si O Si O O Si Si Si Si O O O O Hf O O O Hf O O O Hf O O Hf O O Hf Hf O O Hf O O O O Hf O O O O Hf Hf O Hf O Hf Hf O Hf O O O Hf O O Hf O O Hf O O O Hf Hf O Hf O O O O Hf Hf O O Hf O O O O O Hf O O O Eu Rb Rb Rb O O Rb O O Eu O Eu O Eu O", "tags": "1001100011101111001100100000111001101100011111010110100111100001110011001211212221112211222111111221212222212112122211212211211122122112211122211111111111111111", "positions_angstrom": [[7.629, 9.028, 12.043], [8.002, 7.991, 5.974], [7.133, 3.147, 7.345], [7.928, 6.518, 9.382], [1.456, 6.436, 10.737], [8.863, 3.274, 5.437], [6.727, 7.056, 5.587], [1.797, 2.548, 8.424], [0.316, 5.979, 14.384], [4.729, 4.976, 12.934], [4.532, 7.357, 12.364], [3.029, 1.208, 6.51], [9.723, 7.514, 12.552], [6.404, 10.027, 11.714], [9.588, 3.336, 11.74], [4.454, 6.445, 13.696], [7.755, 9.486, 5.312], [6.931, 1.698, 5.088], [4.867, 4.58, 11.356], [3.797, 8.79, 12.119], [6.109, 5.636, 7.72], [7.339, 0.576, 7.449], [10.354, 3.274, 10.312], [2.779, 5.827, 8.326], [5.842, 5.8, 6.133], [6.678, 1.872, 8.215], [9.803, 2.257, 7.893], [6.895, 0.259, 5.89], [4.814, 9.068, 9.398], [3.003, 6.534, 14.407], [9.541, 6.073, 13.379], [10.271, 7.116, 8.105], [10.006, 3.238, 6.574], [9.996, 2.082, 12.728], [5.352, 3.03, 11.424], [5.298, 10.439, 5.892], [5.878, 5.397, 10.421], [6.826, 2.365, 11.244], [10.113, 4.796, 7.02], [2.876, 5.554, 6.726], [8.895, 7.682, 8.764], [7.117, 2.026, 9.716], [7.956, 3.367, 11.723], [5.977, 9.974, 10.12], [9.212, 8.793, 11.632], [10.134, 10.038, 12.031], [8.03, 8.326, 7.559], [3.416, 4.586, 10.596], [1.516, 6.285, 6.141], [5.017, 9.829, 12.518], [0.359, 0.665, 12.97], [4.183, 9.732, 8.058], [6.898, 1.019, 12.116], [0.881, 2.665, 5.925], [4.234, 6.1, 6.002], [9.259, 8.597, 10.032], [1.884, 1.172, 13.202], [3.622, 8.921, 10.485], [2.452, 5.681, 9.882], [3.01, 3.944, 6.532], [10.464, 6.344, 6.681], [6.355, 4.455, 5.318], [4.367, 0.51, 7.096], [9.811, 4.796, 12.406], [0.57, 0.76, 9.909], [6.354, 6.295, 9.159], [2.219, 2.569, 6.844], [7.271, 3.165, 5.732], [0.33, 2.094, 9.176], [5.449, 7.629, 9.12], [9.401, 7.14, 5.675], [5.075, 1.674, 7.998], [7.575, 2.075, 20.23], [9.168, 10.093, 23.484], [6.306, 1.341, 17.621], [9.638, 9.406, 18.773], [5.667, 8.629, 22.09], [8.906, 6.561, 19.596], [2.167, 0.852, 21.904], [2.168, 3.378, 22.092], [7.418, 0.886, 23.86], [5.274, 10.364, 16.832], [1.072, 2.38, 15.715], [4.517, 10.306, 18.927], [7.416, 7.511, 22.38], [3.916, 6.137, 23.851], [8.383, 6.788, 17.68], [3.777, 3.823, 18.54], [2.168, 10.094, 23.485], [3.919, 8.945, 23.912], [9.166, 0.847, 21.901], [5.748, 1.341, 19.666], [3.012, 5.224, 19.556], [6.677, 9.663, 15.668], [5.462, 6.723, 14.93], [4.037, 7.735, 20.27], [7.716, 3.356, 18.366], [3.918, 0.887, 23.855], [2.168, 8.628, 22.093], [2.293, 9.007, 15.922], [5.668, 6.104, 21.899], [0.583, 2.469, 17.63], [3.917, 2.262, 22.385], [9.167, 3.372, 22.095], [5.668, 4.846, 23.481], [7.414, 3.697, 23.91], [3.916, 7.513, 22.382], [2.005, 0.616, 15.347], [7.416, 8.945, 23.907], [0.724, 8.909, 17.556], [3.906, 2.006, 20.3], [0.419, 3.694, 23.91], [7.272, 7.464, 20.237], [5.668, 10.096, 23.484], [9.169, 8.624, 22.092], [0.415, 6.135, 23.86], [9.028, 0.501, 19.716], [1.86, 7.11, 17.794], [9.171, 6.096, 21.899], [2.326, 0.672, 19.712], [2.162, 6.101, 21.901], [3.918, 3.696, 23.91], [8.542, 4.679, 19.501], [2.211, 7.009, 19.75], [0.417, 7.507, 22.385], [2.491, 2.253, 18.297], [5.707, 8.57, 19.544], [10.152, 7.984, 16.111], [0.418, 8.944, 23.912], [7.417, 6.138, 23.852], [9.133, 1.824, 18.13], [2.167, 4.845, 23.483], [7.416, 2.26, 22.386], [0.269, 7.164, 20.22], [3.96, 4.795, 16.872], [0.418, 2.259, 22.384], [5.667, 3.379, 22.09], [1.045, 0.36, 17.231], [1.94, 9.27, 19.323], [0.471, 1.45, 19.99], [5.67, 0.853, 21.903], [9.168, 4.844, 23.484], [0.415, 0.884, 23.856], [0.384, 4.384, 17.691], [8.09, 4.026, 16.587], [1.1, 8.079, 14.297], [3.092, 1.269, 10.654], [1.96, 3.972, 13.619], [8.508, 1.16, 15.392], [2.465, 9.011, 12.894], [7.025, 10.125, 19.737], [5.741, 3.468, 15.178], [5.712, 3.418, 18.898], [5.425, 8.171, 17.564], [7.29, 7.65, 15.896], [3.973, 0.839, 15.733], [3.661, 6.897, 16.52], [8.28, 6.182, 14.38], [9.739, 5.584, 16.37], [0.214, 10.358, 14.413]]}, "structure_after_r2SCAN": {"cell_angstrom": [10.5, 10.5, 29.0], "elements": "O Si O O O O O O O O O O O Si Si Si O O Si Si O O O O Si Si O Si Si O Si O Si O O O O Si O Si Si O O O Si O O O O O Si O O O O O O O Si O Si O Si O O Si Si Si Si O O O O Hf O O O Hf O O O Hf O O Hf O O Hf Hf O O Hf O O O O Hf O O O O Hf Hf O Hf O Hf Hf O Hf O O O Hf O O Hf O O Hf O O O Hf Hf O Hf O O O O Hf Hf O O Hf O O O O O Hf O O O Eu Rb Rb Rb O O Rb O O Eu O Eu O Eu O", "tags": "1001100011101111001100100000111001101100011111010110100111100001110011001211212221112211222111111221212222212112122211212211211122122112211122211111111111111111", "positions_angstrom": [[7.669, 9.127, 12.017], [8.002, 7.991, 5.974], [7.133, 3.147, 7.345], [7.926, 6.527, 9.396], [1.482, 6.559, 10.715], [8.863, 3.274, 5.437], [6.727, 7.056, 5.587], [1.797, 2.548, 8.424], [0.228, 6.036, 14.33], [4.624, 5.025, 12.905], [4.542, 7.422, 12.387], [3.029, 1.208, 6.51], [9.661, 7.483, 12.412], [6.43, 10.104, 11.689], [9.586, 3.389, 11.649], [4.386, 6.488, 13.701], [7.755, 9.486, 5.312], [6.931, 1.698, 5.088], [4.807, 4.617, 11.347], [3.828, 8.856, 12.112], [6.109, 5.636, 7.72], [7.339, 0.576, 7.449], [10.359, 3.342, 10.228], [2.779, 5.827, 8.326], [5.842, 5.8, 6.133], [6.678, 1.872, 8.215], [9.803, 2.257, 7.893], [6.895, 0.259, 5.89], [4.841, 9.094, 9.394], [2.913, 6.627, 14.355], [9.487, 6.07, 13.276], [10.271, 7.116, 8.105], [10.006, 3.238, 6.574], [9.909, 2.08, 12.574], [5.343, 3.08, 11.421], [5.298, 10.439, 5.892], [5.818, 5.436, 10.411], [6.825, 2.442, 11.227], [10.113, 4.796, 7.02], [2.876, 5.554, 6.726], [8.895, 7.682, 8.764], [7.105, 2.053, 9.71], [7.952, 3.476, 11.637], [6.006, 10.022, 10.094], [9.226, 8.821, 11.575], [10.242, 9.968, 12.027], [8.03, 8.326, 7.559], [3.361, 4.587, 10.584], [1.516, 6.285, 6.141], [5.054, 9.893, 12.494], [0.326, 0.737, 12.905], [4.183, 9.732, 8.058], [6.907, 1.102, 12.109], [0.881, 2.665, 5.925], [4.234, 6.1, 6.002], [9.246, 8.666, 9.974], [1.823, 1.287, 13.196], [3.662, 8.952, 10.479], [2.422, 5.708, 9.88], [3.01, 3.944, 6.532], [10.464, 6.344, 6.681], [6.355, 4.455, 5.318], [4.367, 0.51, 7.096], [9.889, 4.805, 12.335], [0.556, 0.81, 9.955], [6.348, 6.309, 9.158], [2.219, 2.569, 6.844], [7.271, 3.165, 5.732], [0.332, 2.12, 9.173], [5.483, 7.664, 9.091], [9.401, 7.14, 5.675], [5.075, 1.674, 7.998], [7.246, 2.044, 19.994], [8.854, 10.021, 23.219], [6.093, 1.316, 17.457], [9.331, 9.444, 18.532], [5.354, 8.557, 21.826], [8.613, 6.405, 19.443], [1.854, 0.78, 21.639], [1.855, 3.306, 21.827], [7.105, 0.814, 23.595], [5.065, 10.348, 16.656], [0.698, 2.44, 15.71], [4.202, 10.312, 18.708], [7.103, 7.439, 22.115], [3.603, 6.065, 23.586], [8.275, 6.734, 17.526], [3.509, 3.842, 18.274], [1.855, 10.022, 23.22], [3.606, 8.873, 23.646], [8.852, 0.775, 21.636], [5.415, 1.318, 19.469], [3.003, 5.614, 18.789], [6.453, 9.75, 15.451], [5.385, 6.68, 14.943], [3.713, 7.775, 20.049], [7.381, 3.253, 18.125], [3.605, 0.815, 23.59], [1.855, 8.556, 21.828], [1.984, 9.183, 15.842], [5.355, 6.032, 21.634], [0.239, 2.507, 17.628], [3.604, 2.19, 22.12], [8.854, 3.3, 21.83], [5.354, 4.774, 23.216], [7.101, 3.625, 23.645], [3.603, 7.441, 22.117], [1.795, 0.73, 15.381], [7.103, 8.873, 23.642], [0.366, 8.956, 17.311], [3.578, 1.975, 20.063], [0.106, 3.622, 23.645], [6.99, 7.406, 19.986], [5.355, 10.024, 23.219], [8.856, 8.552, 21.827], [0.102, 6.063, 23.595], [8.687, 0.473, 19.515], [1.346, 7.138, 17.485], [8.858, 6.024, 21.634], [2.018, 0.64, 19.39], [1.849, 6.029, 21.636], [3.605, 3.624, 23.645], [8.146, 4.566, 19.291], [1.869, 7.13, 19.454], [0.104, 7.435, 22.12], [2.194, 2.358, 18.151], [5.432, 8.557, 19.401], [9.725, 8.233, 15.793], [0.105, 8.872, 23.647], [7.104, 6.066, 23.587], [8.826, 1.77, 17.945], [1.854, 4.773, 23.218], [7.103, 2.188, 22.121], [-0.042, 7.104, 19.999], [3.659, 4.506, 16.475], [0.105, 2.187, 22.119], [5.354, 3.307, 21.825], [0.96, 0.436, 17.338], [1.624, 9.184, 19.108], [0.169, 1.471, 19.786], [5.357, 0.781, 21.638], [8.854, 4.772, 23.219], [0.102, 0.812, 23.591], [0.167, 4.414, 17.852], [7.962, 3.934, 16.401], [0.987, 8.178, 14.123], [3.084, 1.29, 10.724], [1.947, 4.025, 13.757], [8.303, 1.238, 15.126], [2.494, 9.152, 12.846], [6.721, 10.106, 19.549], [5.599, 3.338, 14.942], [5.384, 3.379, 18.64], [5.243, 8.213, 17.422], [7.33, 7.766, 15.712], [3.768, 0.921, 15.642], [3.508, 6.717, 16.586], [8.161, 6.118, 14.169], [9.646, 5.506, 16.284], [0.085, 10.518, 14.372]]}, "run_times": ["melt and quench of 2 cells with the learned potential PET-MAD, 64 runs (160 atoms): 1,997 to 6,272 s each on 4 vCPUs (AMD EPYC, Intel Xeon).", "r²SCAN relaxation in VASP, 124 runs (160 atoms): 859 to 5,820 s each on 16 vCPUs (AMD EPYC, Intel Xeon).", "HSE06 single point in VASP, 4 runs (160 atoms): 1,174 to 1,704 s each on 16 vCPUs (AMD EPYC).", "r²SCAN relaxation in VASP, with no result as it passed its time limit: 24,004 s on 16 vCPUs (AMD EPYC)."]}